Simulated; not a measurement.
{"series": "Core levels after adsorption of light diatomic gases on bare Cu(100)", "what_changes": "the molecule", "about": "These values are gathered from the members' own records, and the series may have further members that aren't given here. A pair of members is compared in the methods that have both. The methods disagree on it if two put it in opposite orders, each by more than any stated margin, and it's otherwise too close to tell if one is within that margin. Signs are counted likewise. A percentage is null where the mean size is within the margin. Agreement between methods doesn't show that they're right.", "quantities": [{"quantity": "O 1s binding energy from the Fermi level, in eV", "methods_and_checks": ["Plane-wave PAW DFT in VASP 6.6.1, as the difference of total energies with and without a core hole, corrected on a surface for the hole's periodic images. Each functional takes the same structure, which r²SCAN+rVV10 in our DFT code relaxed, mostly from a learned potential's proposal. Each element's binding energies are tied to one measured line, so the functionals' agreement on their size shows little, and it's their changes between members that test them. The runs have a frozen core, and on our test molecules r²SCAN's 2p shifts of Al, Si, P and S were on average 6 to 7% larger than all-electron PySCF's, by up to 0.6 eV, and some metals' were off by as large a share or more. A small shift whose initial- and final-state parts nearly cancel can be off by a larger one. A member with unlike atoms of an element gives the sort that its note names. Unless the quantity names an element, that atom can be of another element from one member to the next, as the one that binds comes first. Outside metals each face has its own zero, its vacuum level, so a change of binding energy between faces includes that of their potentials, and spectra wouldn't show it as it stands. Members can differ in their site and coverage, and their own records have the known errors."], "members": [{"member": "NO", "note": "1s of O in NO, bonded to N", "r²SCAN": 530.01, "RPBE": 530.13, "PBEsol": 530.25}, {"member": "O2", "note": "1s of O in O2, bonded to O, and to 2 Cu of the surface", "r²SCAN": 530.43, "RPBE": 530.49, "PBEsol": 530.68}], "agreement": {"margin": 0.1, "all methods": {"on_each_member's_sign": {"agree": 2, "disagree": 0}, "on_each_pair's_order": {"agree": 1, "disagree": 0}}, "RPBE against r²SCAN": {"on_each_member's_sign": {"agree": 2, "disagree": 0}, "on_each_pair's_order": {"agree": 1, "disagree": 0}, "mean_difference": 0.09, "mean_absolute_difference_as_percent_of_the_mean_size": 0.0, "mean_absolute_difference_in_changes_between_members_as_percent_of_their_mean_size": 14.3}, "PBEsol against r²SCAN": {"on_each_member's_sign": {"agree": 2, "disagree": 0}, "on_each_pair's_order": {"agree": 1, "disagree": 0}, "mean_difference": 0.245, "mean_absolute_difference_as_percent_of_the_mean_size": 0.0, "mean_absolute_difference_in_changes_between_members_as_percent_of_their_mean_size": 2.4}}}, {"quantity": "shift from the substrate's own line, of a surface atom that the species has changed, in eV", "methods_and_checks": ["Plane-wave PAW DFT in VASP 6.6.1, as the difference of total energies with and without a core hole, corrected on a surface for the hole's periodic images. Each functional takes the same structure, which r²SCAN+rVV10 in our DFT code relaxed, mostly from a learned potential's proposal. Each element's binding energies are tied to one measured line, so the functionals' agreement on their size shows little, and it's their changes between members that test them. The runs have a frozen core, and on our test molecules r²SCAN's 2p shifts of Al, Si, P and S were on average 6 to 7% larger than all-electron PySCF's, by up to 0.6 eV, and some metals' were off by as large a share or more. A small shift whose initial- and final-state parts nearly cancel can be off by a larger one. A member with unlike atoms of an element gives the sort that its note names. Unless the quantity names an element, that atom can be of another element from one member to the next, as the one that binds comes first. Outside metals each face has its own zero, its vacuum level, so a change of binding energy between faces includes that of their potentials, and spectra wouldn't show it as it stands. Members can differ in their site and coverage, and their own records have the known errors."], "members": [{"member": "NO", "note": "2p3/2 of surface Cu bonded to 8 Cu, and to N of the species", "r²SCAN": -0.13, "RPBE": -0.14, "PBEsol": -0.13}, {"member": "O2", "note": "2p3/2 of surface Cu bonded to 8 Cu, and to O of the species", "r²SCAN": -0.5, "RPBE": -0.48, "PBEsol": -0.47}], "agreement": {"margin": 0.1, "all methods": {"on_each_member's_sign": {"agree": 2, "disagree": 0}, "on_each_pair's_order": {"agree": 1, "disagree": 0}}, "RPBE against r²SCAN": {"on_each_member's_sign": {"agree": 2, "disagree": 0}, "on_each_pair's_order": {"agree": 1, "disagree": 0}, "mean_difference": 0.005, "mean_absolute_difference_as_percent_of_the_mean_size": 4.8, "mean_absolute_difference_in_changes_between_members_as_percent_of_their_mean_size": 8.1}, "PBEsol against r²SCAN": {"on_each_member's_sign": {"agree": 2, "disagree": 0}, "on_each_pair's_order": {"agree": 1, "disagree": 0}, "mean_difference": 0.015, "mean_absolute_difference_as_percent_of_the_mean_size": 4.8, "mean_absolute_difference_in_changes_between_members_as_percent_of_their_mean_size": 8.1}}}]}